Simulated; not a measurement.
{"formula": "K2PdSb2", "space_group": "Cmcm", "property": "band gap", "method": {"name": "HSE06, without phonons or spin–orbit coupling, but for the values that name the coupling", "program": "dft", "known_error": "In our tests on nine compounds of Pd, Pt or Ir without moments, none an oxide, fluoride or chloride, HSE06 missed the measured gap by 0.3 eV on average, either way."}, "notes": ["HSE06's band edges were sought on its k-mesh, at points where the ground state's bands lie at or near their edges, and where its own levels pointed to a narrower gap. So a place that symmetry doesn't fix is usually taken from those bands, and is only rough.", "The change that spin–orbit coupling makes to the gap is from HSE06 made self-consistent with it.", "Coordinates of k are in the reciprocal axes of the conventional cell."], "values": {"band_gap_eV": 1.2, "gap_type": "indirect", "valence_top_at": "zone-boundary point k = (0, 1, 0.5)", "conduction_bottom_at": "near k = (0.5, 0, 0)", "least_direct_gap_eV": 1.44, "least_direct_gap_at": "near k = (0.5, 0, 0)", "band_gap_with_spin_orbit_eV": 1.2, "least_direct_gap_with_spin_orbit_eV": 1.42}, "structure": {"cell": {"a": 7.003, "b": 14.514, "c": 6.299}, "sites": [["K", "4c", 0, 0.1958, 0.25], ["K", "4c", 0, 0.5951, 0.25], ["Pd", "4a", 0, 0, 0], ["Sb", "8g", 0.2004, 0.8879, 0.25]], "relaxed_in": "r²SCAN+rVV10", "starting_structure": "a calculated one, made by putting other elements into a structure from the Materials Project or the Crystallography Open Database and relaxing it with the learned potential PET-OMat"}, "ground_state": {"method": "r²SCAN+rVV10", "program": "dft", "energy_above_hull_meV_per_atom": 0, "band_gap_eV": 0.85, "band_gap_with_spin_orbit_eV": 0.85, "magnetic_order": "none"}, "run_times": {"this_property": ["HSE06 single point with band energies, 2 runs (10 atoms): 17 s (3×3×3 k-mesh, bands at 4 k-points) and 23 s (48 k-points, bands at 6 k-points) on 16 vCPUs (AMD EPYC).", "HSE06+SOC single point with band energies (10 atoms, 3×3×3 k-mesh, bands at 4 k-points): 3.1 min on 32 vCPUs (Intel Xeon).", "Together these used 1.8 vCPU-hours."]}}